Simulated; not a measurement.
{"formula": "BaYCuFeO5", "space_group": "P4mm", "property": "Raman spectrum", "method": {"name": "harmonic modes at Γ, from force constants by displacements in r²SCAN+U", "program": "The DFT code, with our own scripts for the modes and their symmetries", "known_error": "In our tests on 11 magnets with a gap, ten of them with a U, half of 62 measured Raman lines were met within 1.2%, and nine in ten within 3.8%."}, "notes": ["Only a few kinds of bond are examined in naming a mode's motion, so it may also stretch others.", "Scattering by magnons is left out.", "The remaining notes are on the crystal's structure and ground state.", "r²SCAN+U can choose the wrong magnetic order, or give one to a crystal that really has none."], "caution": "The crystal's structure or ground state is in some doubt; see the notes after the results.", "structure": {"cell": {"a": 3.859, "c": 7.779}, "sites": [["Ba", "1a", 0, 0, 0], ["Y", "1a", 0, 0, 0.4674], ["Cu", "1b", 0.5, 0.5, 0.2576], ["Fe", "1b", 0.5, 0.5, 0.7111], ["O", "1b", 0.5, 0.5, 0.949], ["O", "2c", 0.5, 0, 0.2803], ["O", "2c", 0.5, 0, 0.644]], "relaxed_in": "r²SCAN+U (U = 2.5 eV on Fe)", "starting_structure": "a calculated one from the Materials Project"}, "values": {"lines_allowed_by_symmetry": 16, "strongest_line_cm-1": null, "strongest_line_percent_of_area": null, "strongest_line_efficiency_1e-9_per_cm_per_sr": null, "total_efficiency_1e-9_per_cm_per_sr": null, "lines": [{"frequency_cm-1": 93, "symmetry": "E", "kinetic_energy_and_motion": "Ba 62%, Y 24%"}, {"frequency_cm-1": 116, "symmetry": "A1", "kinetic_energy_and_motion": "Ba 62%, Cu 18%"}, {"frequency_cm-1": 137, "symmetry": "E", "kinetic_energy_and_motion": "Cu 46%, O 27%, Fe 25%"}, {"frequency_cm-1": 151, "symmetry": "A1", "kinetic_energy_and_motion": "Cu 61%, Fe 18%, O 17%"}, {"frequency_cm-1": 182, "symmetry": "B1", "kinetic_energy_and_motion": "O 100%"}, {"frequency_cm-1": 184, "symmetry": "E", "kinetic_energy_and_motion": "Y 50%, Fe 27%"}, {"frequency_cm-1": 232, "symmetry": "A1", "kinetic_energy_and_motion": "Y 61%, Fe 24%"}, {"frequency_cm-1": 263, "symmetry": "E", "kinetic_energy_and_motion": "O 93%"}, {"frequency_cm-1": 320, "symmetry": "E", "kinetic_energy_and_motion": "O 74%, Fe 20%"}, {"frequency_cm-1": 325, "symmetry": "A1", "kinetic_energy_and_motion": "O 66%, Fe 18%"}, {"frequency_cm-1": 344, "symmetry": "B1", "kinetic_energy_and_motion": "O 100%"}, {"frequency_cm-1": 351, "symmetry": "E", "kinetic_energy_and_motion": "O 84%"}, {"frequency_cm-1": 469, "symmetry": "A1", "kinetic_energy_and_motion": "O 91%"}, {"frequency_cm-1": 535, "symmetry": "E", "kinetic_energy_and_motion": "O 96%; stretches Fe–O"}, {"frequency_cm-1": 579, "symmetry": "E", "kinetic_energy_and_motion": "O 88%; stretches Cu–O"}, {"frequency_cm-1": 630, "symmetry": "A1", "kinetic_energy_and_motion": "O 82%, Fe 17%; stretches Fe–O"}], "optical_modes_by_where_symmetry_allows_them": {"Raman": "2B1", "Raman and infrared": "6A1 + 8E"}}, "ground_state": {"method": "r²SCAN+U", "program": "dft", "energy_above_hull_meV_per_atom": 0, "magnetic_order": "antiferromagnetic"}, "notes_on_the_results": {"notes": ["The lines' areas aren't calculated. The DFT code gives a magnet's only in a GGA, and in PBEsol without a U this one has no gap, or almost none.", "A separate calculation of its harmonic spectrum, by frozen waves, found no imaginary mode at its own wavevectors.", "The remaining notes are on the crystal's structure and ground state.", "The crystal has moments on Cu, which has no U, and in our tests on such compounds the gap in r²SCAN+U was typically a third of HSE06's."]}, "run_times": {"this_property": ["r²SCAN+U finite-difference Γ-point phonons with their ground state (18 atoms, 100 k-points, spin-polarised): 5.0 min on 16 vCPUs (AMD EPYC).", "PBEsol single point (18 atoms, 36 k-points, spin-polarised): 16 s on 4 vCPUs (AMD EPYC).", "Together these used 81 vCPU-minutes."]}}